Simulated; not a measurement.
{"formula": "LaBiS3", "space_group": "P2_1/m", "property": "Seebeck coefficient against doping and temperature", "of": {"carriers": "electrons"}, "method": {"name": "Boltzmann equation at a constant relaxation time, on HSE06's bands with spin–orbit coupling, as our own script fitted them to its levels and r²SCAN's", "program": "The DFT code and BoltzTraP2 26.3.1", "known_error": "In our only tests with gaps over 1 eV in r²SCAN, on three oxides and TiCoSb, whose gaps reach 2.2 eV, it fell short of all 14 measured coefficients, typically by a third. Our checks add no k-points between the lines that a note describes, so a value can occasionally be off by several times what they show, above all where many bands cross near an edge, as in a supercell."}, "notes": ["Each mass is that of one parabolic band with as many electrons and the same conductivity or Seebeck coefficient.", "While one sign of carrier conducts, the coefficient depends on how the relaxation time changes with energy, and not on its length. The second set of values has scattering in proportion to the density of states, which in doped crystals missed measurements by more, nearly always falling short, and sometimes had the wrong sign.", "The highest power factor is sought among the dopings of 10¹⁷ to 10²¹ per cm³ that give the coefficient the carriers' own sign, and leave the Fermi level within 0.5 eV of the gap.", "Doping only moves the Fermi level in the static crystal's bands, which is crude at 10²¹ per cm³. Phonon drag and polarons are left out, and whether the crystal can be so doped or so heated isn't calculated.", "The remaining notes are on the crystal's structure and ground state.", "Without spin–orbit coupling, the gap in r²SCAN+rVV10 of a compound of Pb, Bi or Po can be far wider than the real one, as it is in PbTe and Bi₂Te₃.", "With spin–orbit coupling a gap in r²SCAN+rVV10 is usually too narrow, so it needn't be nearer the real one than the gap without."], "caution": "Some of these results are doubtful; see the notes after them.", "structure": {"cell": {"a": 7.97, "b": 4.048, "c": 8.064, "beta": 93.27}, "sites": [["La", "2e", 0.1256, 0.25, 0.2798], ["Bi", "2e", 0.6529, 0.25, 0.1694], ["S", "2e", 0.1205, 0.25, 0.8942], ["S", "2e", 0.6108, 0.25, 0.8223], ["S", "2e", 0.8198, 0.25, 0.4729]], "relaxed_in": "r²SCAN+rVV10", "starting_structure": "a calculated one from the Alexandria database"}, "values": {"net_doping_per_cm3": [1e+18, 1e+19, 1e+20, 1e+21], "seebeck_coefficient_microvolt_per_K": {"300 K": [-418, -228, -87, -18], "600 K": [-526, -331, -158, -38], "900 K": [-590, -394, -208, -62]}, "seebeck_coefficient_with_scattering_by_density_of_states_microvolt_per_K": {"300 K": [-357, -168, -27, -4], "600 K": [-448, -253, -79, -13], "900 K": [-509, -312, -128, -21]}, "seebeck_coefficient_by_axis_microvolt_per_K": {"best conducting": {"300 K": [-421, -231, -92, -24], "600 K": [-534, -339, -166, -45], "900 K": [-599, -403, -217, -65]}, "second": {"300 K": [-414, -223, -76, 24], "600 K": [-509, -313, -134, 12], "900 K": [-562, -365, -176, -34]}, "third": {"300 K": [-402, -211, -57, -1], "600 K": [-495, -299, -126, -36], "900 K": [-552, -365, -183, -80]}}, "conductivity_over_relaxation_time_1e18_per_ohm_m_s": {"300 K": [0.07, 0.68, 5.6, 26], "600 K": [0.056, 0.55, 4.7, 24], "900 K": [0.044, 0.43, 3.9, 22]}, "conductivity_over_relaxation_time_by_axis_1e18_per_ohm_m_s": {"best conducting": {"300 K": [0.15, 1.4, 12, 66], "600 K": [0.12, 1.2, 11, 62], "900 K": [0.1, 0.99, 9.1, 57]}, "second": {"300 K": [0.05, 0.49, 3.7, 9.3], "600 K": [0.037, 0.36, 2.9, 8.0], "900 K": [0.026, 0.26, 2.2, 7.7]}, "third": {"300 K": [0.013, 0.12, 0.79, 2.3], "600 K": [0.0084, 0.081, 0.6, 2.1], "900 K": [0.0058, 0.056, 0.46, 2.2]}}, "undoped_seebeck_coefficient_microvolt_per_K": {"600 K": -478, "900 K": -290}, "undoped_seebeck_coefficient_with_scattering_by_density_of_states_microvolt_per_K": {"600 K": -968, "900 K": -617}, "undoped_seebeck_coefficient_by_axis_microvolt_per_K": {"best conducting": {"600 K": -785, "900 K": -547}, "second": {"600 K": -35, "900 K": 206}, "third": {"600 K": 170, "900 K": 71}}, "undoped_conductivity_over_relaxation_time_1e18_per_ohm_m_s": {"600 K": 1.7e-05, "900 K": 0.0021}, "undoped_conductivity_over_relaxation_time_by_axis_1e18_per_ohm_m_s": {"best conducting": {"600 K": 3.2e-05, "900 K": 0.004}, "second": {"600 K": 1.2e-05, "900 K": 0.0015}, "third": {"600 K": 7.1e-06, "900 K": 0.00084}}, "undoped_carriers_of_each_sign_per_cm3": {"600 K": 220000000000000.0, "900 K": 3.3e+16}, "fermi_level_above_the_conduction_band_bottom_eV": {"300 K": [-0.06, 0.01, 0.12, 0.35], "600 K": [-0.19, -0.06, 0.08, 0.34], "900 K": [-0.34, -0.16, 0.03, 0.33]}, "conductivity_mass_in_electron_masses": {"300 K": [0.4, 0.41, 0.5, 1.1], "600 K": [0.51, 0.51, 0.6, 1.2], "900 K": [0.64, 0.65, 0.72, 1.3]}, "seebeck_mass_in_electron_masses": {"300 K": [0.56, 0.57, 0.66, 0.59], "600 K": [0.64, 0.65, 0.71, 0.64], "900 K": [0.71, 0.71, 0.74, 0.7]}, "highest_power_factor_over_relaxation_time_1e10_W_per_m_K2_s": {"300 K": 4.4, "600 K": 12, "900 K": 18}, "doping_at_that_power_factor_per_cm3": {"300 K": 5e+19, "600 K": 1e+20, "900 K": 2e+20}, "seebeck_coefficient_at_that_power_factor_microvolt_per_K": {"300 K": -124, "600 K": -144, "900 K": -162}, "gap_of_these_bands_eV": 1.32}, "ground_state": {"method": "r²SCAN+rVV10", "program": "dft", "energy_above_hull_meV_per_atom": 45, "magnetic_order": "none"}, "notes_on_the_results": {"notes": ["The bands are r²SCAN's, corrected by a fit to HSE06's own levels at 46 k-points. Near the edges the fit misses a point that is left out of it by about 4 meV, on average.", "The bands have a gap of 1.32 eV, against a gap of 1.02 eV in r²SCAN with spin–orbit coupling. HSE06 places f bands only roughly, so these results would be unreliable if the narrow f bands of La lay near a band edge, which this calculation doesn't tell.", "Within 0.3 eV of their bottom, the conduction bands have minima at the zone-boundary point k = (0.5, 0, 0) (one valley). Here k is in the reciprocal axes of the conventional cell. Valleys with a barrier of under 15 meV between them count as one. Where two bands cross, the interpolation can make the crossing look like a valley.", "The sums count the calculated bands' states within 1.2 eV of the band edges, with BoltzTraP2's limit on the Fermi function's argument (fd._FD_XMAX) set to 60. For the second set, our script finds the mean squared velocity at each energy in bins of 0.005 meV, on up to eight randomly shifted k-meshes.", "BoltzTraP2 interpolated the bands from 1,201 k-points that symmetry leaves distinct, and misses further points near the edges by about 1 meV. The crystal's lattice planes lie up to 8.1 Å apart, so each k-point near a band edge was put on a line of 16 across the zone, at right angles to those planes. As a check, the sums were repeated with lines of half as many, and with a Fourier series that is smoother from one line to the next, each time with other random shifts. That changes the given tables of Seebeck coefficients and conductivities by 2% or less, with a coefficient's size taken as at least 86 μV/K and at most 500.", "The undoped values hang on the gap, and the coefficient above all on the assumption that electrons and holes have the same relaxation time. At 600 and 900 K they hold only for a perfect crystal, since a real one's defects can outnumber so few carriers. At 300 K so few carriers cross the gap that they aren't given.", "The values without an axis are for grains of all orientations side by side. In so low a symmetry the axes are the conductivity's principal ones, which are found anew at each doping and temperature. It can conduct under 5% as well along the third as it does at best, so the coefficient there is of little use, and a few carriers of the other sign can set it.", "The remaining notes are on the crystal's structure and ground state.", "The crystal lies 45 meV per atom above another structure of this formula, one built by analogy with a form of LaTmS₃, in space group P2_1/m too but with its atoms arranged differently."]}, "run_times": {"this_property": ["r²SCAN single point, 2 runs (10 atoms): 7 s (36 k-points) and 22 s (168 k-points) on 4 vCPUs (AMD EPYC).", "r²SCAN single point with band energies, 3 runs (10 atoms, 36 k-points): from 8 s (bands at 20 k-points) to 14 s (bands at 17 k-points) on 4 vCPUs (AMD EPYC), summing to 36 s.", "r²SCAN+SOC single point with band energies, 8 runs (10 atoms, 36 k-points): from 9 s (bands at 8 k-points) to 41 s (bands at 145 k-points) on 16 vCPUs (AMD EPYC), summing to 2.8 min.", "Gaussian-process model of a hybrid's correction to the bands, 3 runs: 2 s each on 4 vCPUs (Intel Xeon), summing to 6 s.", "HSE06+SOC single point with band energies, 2 runs (10 atoms, 18 k-points, light settings): 92 s (bands at 17 k-points) and 1.9 min (bands at 21 k-points) on 16 vCPUs (AMD EPYC).", "r²SCAN+SOC single point with band energies, 6 runs (10 atoms, 36 k-points): from 28 s (bands at 131 k-points) to 1.8 min (bands at 132 k-points) on 16 vCPUs (Intel Xeon), summing to 6.6 min.", "BoltzTraP2, band interpolation and Boltzmann transport, 3 runs (10 atoms, 7 bands): from 28 s (1,201 irreducible k-points) to 52 s (1,008 irreducible k-points) on 4 vCPUs, summing to 2.2 min.", "BoltzTraP2, band interpolation and search for valleys (10 atoms, 7 bands, 418 irreducible k-points): 13 s on 4 vCPUs (AMD EPYC).", "Together these used 3.7 vCPU-hours."]}}